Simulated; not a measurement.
{"series": "Responses to fields and strains: HfO2 with 4 X on cation sites and 4 Ta on cation sites, in a cell of 32 formula units, stress-free", "what_changes": "the element X", "about": "These values are gathered from the members' own records, and the series may have further members that aren't given here. A pair of members is compared in the methods that have both. The methods disagree on it if two put it in opposite orders, each by more than any stated margin, and it's otherwise too close to tell if one is within that margin. Signs are counted likewise. A percentage is null where the mean size is within the margin. Agreement between methods doesn't show that they're right.", "quantities": [{"quantity": "the polar phase's mean static permittivity", "methods_and_checks": ["DFT, for one domain at 0 K, from structures that the learned potential PET-MAD proposed. Each functional has its own relaxations. Against measurements, the static permittivity of stress-free cells in r²SCAN+rVV10 had errors of −31 to +145% (8 values) in HfO2 and its alloys and −11 to +27% (6 values) in ZrO2 and its alloys."], "members": [{"member": "Al", "note": "Its own record lists a doubt. In PBEsol the polar cell would deform if it were wholly free, so its permittivity is only that of a held cell.", "r²SCAN+rVV10": 23.7, "LDA": 22.7}, {"member": "Ga", "note": "In r²SCAN the polar cell lies 30% of the way from the pure phase to the tetragonal phase, so its piezoelectric constants can be far from an undistorted one's.", "r²SCAN+rVV10": 23.6, "r²SCAN": 31.6, "PBEsol": 25.0, "LDA": 23.1}, {"member": "In", "r²SCAN+rVV10": 21.9, "r²SCAN": 22.8, "PBEsol": 23.4, "LDA": 22.0, "HSE06": 22.2}, {"member": "Sc", "r²SCAN+rVV10": 22.1, "r²SCAN": 22.9, "PBEsol": 23.5, "LDA": 22.1, "HSE06": 22.1}, {"member": "Y", "r²SCAN+rVV10": 22.5, "r²SCAN": 23.4, "PBEsol": 23.8, "LDA": 22.4, "HSE06": 22.6}, {"member": "La", "note": "In r²SCAN+rVV10 and PBEsol the polar cell lies 32 to 33% of the way from the pure phase to the tetragonal phase, so its piezoelectric constants can be far from an undistorted one's.", "r²SCAN+rVV10": 31.5, "PBEsol": 32.4, "LDA": 25.4}, {"member": "Gd", "r²SCAN+rVV10": 23.0, "r²SCAN": 24.1, "PBEsol": 24.4, "LDA": 22.9, "HSE06": 23.4}, {"member": "Lu", "r²SCAN+rVV10": 21.9, "r²SCAN": 22.7, "PBEsol": 23.3, "LDA": 21.9, "HSE06": 22.0}]}, {"quantity": "the polar phase's e33, in C/m²", "methods_and_checks": ["DFT, for one domain at 0 K, from structures that the learned potential PET-MAD proposed. Each functional has its own relaxations. Signs are for an axis along the polarisation, as counted from the fluorite structure. This quantity wasn't checked against measurements in HfO2 or ZrO2."], "members": [{"member": "Al", "note": "Its own record lists a doubt. In PBEsol the polar cell would deform if it were wholly free.", "r²SCAN+rVV10": -2.19, "LDA": -1.52}, {"member": "Ga", "note": "In r²SCAN the polar cell lies 30% of the way from the pure phase to the tetragonal phase, so its piezoelectric constants can be far from an undistorted one's.", "r²SCAN+rVV10": -1.84, "r²SCAN": -3.88, "PBEsol": -1.72, "LDA": -1.71}, {"member": "In", "r²SCAN+rVV10": -1.53, "r²SCAN": -1.51, "PBEsol": -1.49, "LDA": -1.58, "HSE06": -1.6}, {"member": "Sc", "r²SCAN+rVV10": -1.39, "r²SCAN": -1.31, "PBEsol": -1.33, "LDA": -1.45, "HSE06": -1.36}, {"member": "Y", "r²SCAN+rVV10": -1.56, "r²SCAN": -1.46, "PBEsol": -1.45, "LDA": -1.59, "HSE06": -1.46}, {"member": "La", "note": "In r²SCAN+rVV10 and PBEsol the polar cell lies 32 to 33% of the way from the pure phase to the tetragonal phase, so its piezoelectric constants can be far from an undistorted one's.", "r²SCAN+rVV10": -2.71, "PBEsol": -2.41, "LDA": -2.29}, {"member": "Gd", "r²SCAN+rVV10": -1.71, "r²SCAN": -1.63, "PBEsol": -1.58, "LDA": -1.72, "HSE06": -1.66}, {"member": "Lu", "r²SCAN+rVV10": -1.42, "r²SCAN": -1.32, "PBEsol": -1.34, "LDA": -1.47, "HSE06": -1.36}], "agreement": {"margin": 0.015, "all methods": {"on_each_member's_sign": {"agree": 8, "disagree": 0}, "on_each_pair's_order": {"agree": 21, "disagree": 5, "too_close_to_tell": 2}}, "LDA against r²SCAN+rVV10": {"on_each_member's_sign": {"agree": 8, "disagree": 0}, "on_each_pair's_order": {"agree": 22, "disagree": 4, "too_close_to_tell": 2}, "mean_difference": 0.127, "mean_absolute_difference_as_percent_of_the_mean_size": 9.9, "mean_absolute_difference_in_changes_between_members_as_percent_of_their_mean_size": 56.6}, "PBEsol against r²SCAN+rVV10": {"on_each_member's_sign": {"agree": 7, "disagree": 0}, "on_each_pair's_order": {"agree": 19, "disagree": 1, "too_close_to_tell": 1}, "mean_difference": 0.12, "mean_absolute_difference_as_percent_of_the_mean_size": 6.9, "mean_absolute_difference_in_changes_between_members_as_percent_of_their_mean_size": 19.3}, "r²SCAN against r²SCAN+rVV10": {"on_each_member's_sign": {"agree": 6, "disagree": 0}, "on_each_pair's_order": {"agree": 13, "disagree": 1, "too_close_to_tell": 1}, "mean_difference": -0.277, "mean_absolute_difference_as_percent_of_the_mean_size": 25.6, "mean_absolute_difference_in_changes_between_members_as_percent_of_their_mean_size": 347.3}, "HSE06 against r²SCAN+rVV10": {"on_each_member's_sign": {"agree": 5, "disagree": 0}, "on_each_pair's_order": {"agree": 8, "disagree": 1, "too_close_to_tell": 1}, "mean_difference": 0.034, "mean_absolute_difference_as_percent_of_the_mean_size": 4.1, "mean_absolute_difference_in_changes_between_members_as_percent_of_their_mean_size": 47.4}}}, {"quantity": "the polar phase's d33 with its plane clamped, in pm/V", "methods_and_checks": ["DFT, for one domain at 0 K, from structures that the learned potential PET-MAD proposed. Each functional has its own relaxations. Signs are for an axis along the polarisation, as counted from the fluorite structure. This quantity wasn't checked against measurements in HfO2 or ZrO2."], "members": [{"member": "Al", "note": "Its own record lists a doubt. In PBEsol the polar cell would deform if it were wholly free. The polar phase's softest strain has a modulus of 35 GPa in r²SCAN+rVV10 and 73 GPa in LDA, so the constants d that involve it are uncertain.", "r²SCAN+rVV10": -7.02, "LDA": -3.89}, {"member": "Ga", "note": "In r²SCAN the polar cell lies 30% of the way from the pure phase to the tetragonal phase, so its piezoelectric constants can be far from an undistorted one's. The polar phase's softest strain has a modulus of 70 GPa in r²SCAN+rVV10, 21 GPa in r²SCAN, 65 GPa in PBEsol and 75 GPa in LDA, so the constants d that involve it are uncertain.", "r²SCAN+rVV10": -4.73, "r²SCAN": -11.88, "PBEsol": -4.63, "LDA": -4.34}, {"member": "In", "r²SCAN+rVV10": -3.96, "r²SCAN": -3.91, "PBEsol": -4.06, "LDA": -4.11, "HSE06": -4.13}, {"member": "Sc", "r²SCAN+rVV10": -3.5, "r²SCAN": -3.3, "PBEsol": -3.51, "LDA": -3.66, "HSE06": -3.38}, {"member": "Y", "r²SCAN+rVV10": -4.11, "r²SCAN": -3.85, "PBEsol": -3.97, "LDA": -4.22, "HSE06": -3.79}, {"member": "La", "note": "In r²SCAN+rVV10 and PBEsol the polar cell lies 32 to 33% of the way from the pure phase to the tetragonal phase, so its piezoelectric constants can be far from an undistorted one's. The polar phase's softest strain has a modulus of 32 GPa in r²SCAN+rVV10, 30 GPa in PBEsol and 77 GPa in LDA, so the constants d that involve it are uncertain.", "r²SCAN+rVV10": -10.67, "PBEsol": -9.81, "LDA": -7.1}, {"member": "Gd", "r²SCAN+rVV10": -4.67, "r²SCAN": -4.43, "PBEsol": -4.44, "LDA": -4.71, "HSE06": -4.43}, {"member": "Lu", "r²SCAN+rVV10": -3.67, "r²SCAN": -3.41, "PBEsol": -3.61, "LDA": -3.81, "HSE06": -3.45}], "agreement": {"margin": 0.05, "all methods": {"on_each_member's_sign": {"agree": 8, "disagree": 0}, "on_each_pair's_order": {"agree": 22, "disagree": 6}}, "LDA against r²SCAN+rVV10": {"on_each_member's_sign": {"agree": 8, "disagree": 0}, "on_each_pair's_order": {"agree": 23, "disagree": 5}, "mean_difference": 0.811, "mean_absolute_difference_as_percent_of_the_mean_size": 18.2, "mean_absolute_difference_in_changes_between_members_as_percent_of_their_mean_size": 63.3}, "PBEsol against r²SCAN+rVV10": {"on_each_member's_sign": {"agree": 7, "disagree": 0}, "on_each_pair's_order": {"agree": 20, "disagree": 1}, "mean_difference": 0.183, "mean_absolute_difference_as_percent_of_the_mean_size": 4.2, "mean_absolute_difference_in_changes_between_members_as_percent_of_their_mean_size": 14.1}, "r²SCAN against r²SCAN+rVV10": {"on_each_member's_sign": {"agree": 6, "disagree": 0}, "on_each_pair's_order": {"agree": 14, "disagree": 1}, "mean_difference": -1.02, "mean_absolute_difference_as_percent_of_the_mean_size": 33.1, "mean_absolute_difference_in_changes_between_members_as_percent_of_their_mean_size": 405.6}, "HSE06 against r²SCAN+rVV10": {"on_each_member's_sign": {"agree": 5, "disagree": 0}, "on_each_pair's_order": {"agree": 9, "disagree": 1}, "mean_difference": 0.146, "mean_absolute_difference_as_percent_of_the_mean_size": 5.4, "mean_absolute_difference_in_changes_between_members_as_percent_of_their_mean_size": 39.6}}}, {"quantity": "the tetragonal phase's mean static permittivity", "methods_and_checks": ["DFT, for one domain at 0 K, from structures that the learned potential PET-MAD proposed. Each functional has its own relaxations. Against measurements, the static permittivity of stress-free cells in r²SCAN+rVV10 had errors of −31 to +145% (8 values) in HfO2 and its alloys and −11 to +27% (6 values) in ZrO2 and its alloys."], "members": [{"member": "Al", "note": "In every method the tetragonal cell has distorted with the cell's own period, and only 21 to 29% of the Hf and Zr that could have eight bonds keep them. That can halve its permittivity.", "r²SCAN+rVV10": 24.9, "r²SCAN": 24.8, "PBEsol": 25.4, "LDA": 24.8, "HSE06": 23.5}, {"member": "Ga", "note": "In every method the tetragonal cell has distorted with the cell's own period, and only 29 to 46% of the Hf and Zr that could have eight bonds keep them. That can halve its permittivity. In r²SCAN+rVV10 the tetragonal cell would deform if it were wholly free, so its permittivity is only that of a held cell. The other methods weren't tested for that.", "PBEsol": 55.2, "LDA": 35.4, "HSE06": 35.9}, {"member": "In", "note": "In every method the tetragonal cell has distorted with the cell's own period, and only 33 to 62% of the Hf and Zr that could have eight bonds keep them. That can halve its permittivity.", "r²SCAN+rVV10": 54.9, "r²SCAN": 57.3, "PBEsol": 60.8, "LDA": 39.5}, {"member": "Sc", "note": "In every method the tetragonal cell has distorted with the cell's own period, and only 50 to 54% of the Hf and Zr that could have eight bonds keep them. That can halve its permittivity.", "r²SCAN+rVV10": 37.1, "r²SCAN": 37.5, "PBEsol": 37.1, "LDA": 36.9, "HSE06": 34.4}, {"member": "Y", "note": "In every method the tetragonal cell has distorted with the cell's own period, and only 79% of the Hf and Zr that could have eight bonds keep them. That can halve its permittivity.", "r²SCAN+rVV10": 41.4, "r²SCAN": 66.6, "PBEsol": 42.4, "LDA": 34.6, "HSE06": 47.4}, {"member": "La", "note": "In every method the tetragonal cell has distorted with the cell's own period, and only 33 to 42% of the Hf and Zr that could have eight bonds keep them. That can halve its permittivity.", "r²SCAN+rVV10": 34.6, "r²SCAN": 40.9, "PBEsol": 35.6, "LDA": 33.3, "HSE06": 35.4}, {"member": "Gd", "note": "In every method the tetragonal cell has distorted with the cell's own period, and only 33 to 71% of the Hf and Zr that could have eight bonds keep them. That can halve its permittivity.", "r²SCAN+rVV10": 38.9, "r²SCAN": 29.4, "PBEsol": 46.5, "LDA": 34.3, "HSE06": 31.9}, {"member": "Lu", "note": "In r²SCAN+rVV10, r²SCAN, PBEsol and HSE06 the tetragonal cell has distorted with the cell's own period, and only 75 to 79% of the Hf and Zr that could have eight bonds keep them. That can halve its permittivity.", "r²SCAN+rVV10": 40.5, "r²SCAN": 53.8, "PBEsol": 43.1, "LDA": 36.6, "HSE06": 46.1}]}, {"quantity": "the monoclinic phase's mean static permittivity", "methods_and_checks": ["DFT, for one domain at 0 K, from structures that the learned potential PET-MAD proposed. Each functional has its own relaxations. Against measurements, the static permittivity of stress-free cells in r²SCAN+rVV10 had errors of −31 to +145% (8 values) in HfO2 and its alloys and −11 to +27% (6 values) in ZrO2 and its alloys."], "members": [{"member": "Al", "r²SCAN+rVV10": 18.4, "r²SCAN": 19.1, "PBEsol": 19.4, "LDA": 18.4, "HSE06": 18.6}, {"member": "Ga", "r²SCAN+rVV10": 18.9, "r²SCAN": 19.4, "PBEsol": 20.0, "LDA": 19.0, "HSE06": 18.7}, {"member": "In", "r²SCAN+rVV10": 18.2, "r²SCAN": 18.6, "PBEsol": 19.3, "LDA": 18.4, "HSE06": 18.1}, {"member": "Sc", "r²SCAN+rVV10": 18.3, "r²SCAN": 18.6, "PBEsol": 19.3, "LDA": 18.4, "HSE06": 17.9}, {"member": "Y", "r²SCAN+rVV10": 18.4, "r²SCAN": 18.8, "PBEsol": 19.3, "LDA": 18.4, "HSE06": 18.1}, {"member": "La", "r²SCAN+rVV10": 20.2, "r²SCAN": 21.0, "PBEsol": 21.1, "LDA": 20.0, "HSE06": 20.6}, {"member": "Gd", "r²SCAN+rVV10": 18.7, "r²SCAN": 19.2, "PBEsol": 19.6, "LDA": 18.7, "HSE06": 18.5}, {"member": "Lu", "r²SCAN+rVV10": 18.1, "r²SCAN": 18.5, "PBEsol": 19.1, "LDA": 18.2, "HSE06": 17.8}], "agreement": {"margin": 0.2, "all methods": {"on_each_member's_sign": {"agree": 8, "disagree": 0}, "on_each_pair's_order": {"agree": 15, "disagree": 0, "too_close_to_tell": 13}}, "r²SCAN against r²SCAN+rVV10": {"on_each_member's_sign": {"agree": 8, "disagree": 0}, "on_each_pair's_order": {"agree": 18, "disagree": 0, "too_close_to_tell": 10}, "mean_difference": 0.5, "mean_absolute_difference_as_percent_of_the_mean_size": 2.7, "mean_absolute_difference_in_changes_between_members_as_percent_of_their_mean_size": 27.8}, "PBEsol against r²SCAN+rVV10": {"on_each_member's_sign": {"agree": 8, "disagree": 0}, "on_each_pair's_order": {"agree": 17, "disagree": 0, "too_close_to_tell": 11}, "mean_difference": 0.988, "mean_absolute_difference_as_percent_of_the_mean_size": 5.3, "mean_absolute_difference_in_changes_between_members_as_percent_of_their_mean_size": 13.9}, "LDA against r²SCAN+rVV10": {"on_each_member's_sign": {"agree": 8, "disagree": 0}, "on_each_pair's_order": {"agree": 17, "disagree": 0, "too_close_to_tell": 11}, "mean_difference": 0.0375, "mean_absolute_difference_as_percent_of_the_mean_size": 0.5, "mean_absolute_difference_in_changes_between_members_as_percent_of_their_mean_size": 19.1}, "HSE06 against r²SCAN+rVV10": {"on_each_member's_sign": {"agree": 8, "disagree": 0}, "on_each_pair's_order": {"agree": 17, "disagree": 0, "too_close_to_tell": 11}, "mean_difference": -0.112, "mean_absolute_difference_as_percent_of_the_mean_size": 1.4, "mean_absolute_difference_in_changes_between_members_as_percent_of_their_mean_size": 44.8}}}]}